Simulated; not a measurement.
{"material": "TaGe₂ on AlGaN₂(0001)", "family": "contacts to nitride semiconductors", "design": {"semiconductor": "AlGaN2", "face": "(0001)", "contact": "TaGe2"}, "name": "TaGe₂ on AlGaN₂(0001)", "semiconductor": "AlGaN2", "semiconductor_face": "(0001)", "contact": "TaGe2", "contact_structure": "CrSi₂ type", "contact_space_group": "P6_222", "spin": "none, so any magnetic order is left out", "terminating_element": null, "segregated_element": null, "method": "Periodic cells of alternating semiconductor and contact, each with two interfaces and its own orientation of the contact, which takes the strain. The learned potential PET-MAD chose each cell's endings and arrangement. Our DFT code then relaxed all but the semiconductor's middle in r²SCAN (PAW, 480 eV). A barrier joins r²SCAN's Fermi level to the bulk's HSE06 band edges through the electrostatic potential in that middle, with spin–orbit coupling in the valence edge. It is the named face's, and the interface energy is the mean of that face's and the opposite one's. The interface energy is against the bulk semiconductor and the strained contact, whose strain energy is the learned potential's, at the chemical potentials given, which are in the middle of any range that is left free, and against the pure element for any added atoms. That with no reservoir has each cell at the potentials that favour it least, of those that the two crystals allow with the difference between the two mixed elements held as given. A relaxation has settled once its forces are under 0.12 eV/Å and the next step promises under 0.03 eV, or once they are under 0.35 eV/Å and two steps have gained under 0.03 eV.", "check_against_measurements": {"summary": "This method failed its comparison with measurements on such contacts. Against published electron barriers of 13 contacts on GaN and AlN, it was 1.16 eV off (root mean square), though studies of n-type and p-type layers differ by more than that among themselves. Within one study, the difference between two contacts was 1.00 eV off, which is worse than the 0.42 eV of predicting none. AlGaN₂, BN, most compounds and interface energies are unchecked. That comparison came before the search was made to favour stoichiometric faces, and a rerun of most of its cases was still worse than predicting none. The calculated gaps of GaN and AlN are 3.15 and 5.61 eV, against a measured 3.43 (Liu et al., MRS Proceedings) and 6.02 (Physical Review B 82, 075208, 2010). So these values are this method's, and aren't known to be a real contact's.", "properties": {}}, "notes": ["across this face the ordered alloy is a stack of pure planes, and each face is tried with only three of its four endings, so which parent compound's layer the contact meets, and a surplus of up to a plane, needn't be a preference", "on this polar face the barrier is rough, as the potential's slope in the semiconductor's middle is followed in a straight line to the face", "every interface is clean and at 0 K; the search lets the outer 3 to 4 Å of each crystal mix, which for a reactive metal can take up most or all of the contact, as that may be only 11 Å thick", "the search is short and can miss the lowest arrangement, and the barriers have no image lowering or band bending", "the k-mesh is shifted to leave out the zone's centre, so states at a band's very edge aren't sampled; a negative barrier means that the Fermi level lies in the band, and its size is rough", "VASP supplied the band edges' small steps from the k-mesh to the true extrema, and the spin–orbit shift", "the two mixed elements' chemical potentials differ as the energies of formation of AlN and GaN do, or as nearly as the contact allows", "in choosing the cells, any more or less N than a stoichiometric face has was priced at whichever end of the semiconductor's range of chemical potentials favours it least", "AlGaN₂ is an ordered crystal, which stands for the alloy with equal parts", "the search could add or remove outer atoms, so the element that meets the contact needn't be the one that usually ends this face"], "electron_barrier_eV": 1.97, "hole_barrier_eV": 2.21, "hse06_band_gap_eV": 4.18, "interface_energy_J_per_m2": 2.03, "interface_energy_with_no_reservoir_J_per_m2": 2.12, "values_are": "means over the cells", "cells_without_a_result": 0, "barrier_standard_error_eV": 0.19, "barrier_standard_error_is": "from the 0.27 eV by which such a contact's cells usually scatter", "chemical_potentials_against_the_elements_eV": {"Al": -2.6, "Ga": -0.65, "N": -0.65, "Ta": -0.3, "Ge": -0.15}, "cells": [{"contact_face": "(0001)", "contact_strains_percent": [-3.3, -3.3], "area_angstrom2": 60.0, "formula": "Al28Ga35Ge46N64Ta24", "electron_barrier_eV": 1.98, "hole_barrier_eV": 2.2, "interface_energy_J_per_m2": 1.97, "rough_electron_barrier_at_the_opposite_face_eV": 1.28, "k_mesh": [4, 4, 1], "largest_force_eV_per_angstrom": 0.086, "relaxation_settled": true, "thickest_mixed_layer_angstrom": 0.6, "contact_atoms": 70, "contact_atoms_over_3.6_angstrom_from_the_semiconductors": 47, "structure_from_the_learned_potential": {"lattice_angstrom": [[-1.573, 8.172, 0.0], [-6.291, -5.448, 0.0], [3.262, -1.731, 41.779]], "species": ["Ta", "Ta", "Ge", "Ta", "Ge", "Ge", "Ge", "Ge", "Ge", "N", "Ta", "Ta", "Ta", "Ge", "Ge", "Ge", "Ge", "N", "N", "N", "N", "N", "N", "N", "Ga", "Ga", "Ga", "Ga", "Ga", "Ga", "Ga", "N", "N", "N", "N", "N", "N", "N", "Al", "Al", "Al", "Al", "Al", "Al", "Al", "N", "N", "N", "N", "N", "N", "N", "Ga", "Ga", "Ga", "Ga", "Ga", "Ga", "Ga", "N", "N", "N", "N", "N", "N", "N", "Al", "Al", "Al", "Al", "Al", "Al", "Al", "N", "N", "N", "N", "N", "N", "N", "Ga", "Ga", "Ga", "Ga", "Ga", "Ga", "Ga", "N", "N", "N", "N", "N", "N", "N", "Al", "Al", "Al", "Al", "Al", "Al", "Al", "N", "N", "N", "N", "N", "N", "N", "Ga", "Ga", "Ga", "Ga", "Ga", "Ga", "Ga", "Al", "N", "N", "N", "N", "N", "N", "N", "Al", "Al", "Al", "Al", "Al", "Al", "N", "N", "N", "N", "N", "N", "Ga", "Ga", "Ga", "Ga", "Ga", "Ga", "Ga", "N", "Ta", "Ge", "Ge", "Ge", "Ge", "Ge", "Ge", "Ta", "Ta", "Ge", "Ge", "Ge", "Ge", "Ta", "Ta", "Ta", "Ge", "Ge", "Ge", "Ge", "Ge", "Ta", "Ta", "Ta", "Ge", "Ge", "Ge", "Ge", "Ge", "Ge", "Ta", "Ta", "Ta", "Ge", "Ge", "Ge", "Ge", "Ge", "Ge", "Ge", "Ge", "Ge", "Ta", "Ta", "Ta", "Ge", "Ge", "Ge", "Ta", "Ta", "Ta", "Ge", "Ge", "Ge"], "cartesian_positions_angstrom": [[-3.265, -1.888, -15.079], [-1.625, 2.613, -15.0], [-4.241, 3.635, -14.996], [-6.361, 1.714, -14.909], [-1.178, -0.159, -14.938], [-5.865, -1.043, -14.915], [-5.296, -3.835, -14.897], [-3.715, 0.797, -14.893], [-2.105, 5.348, -14.617], [-3.225, -1.778, -12.923], [-4.292, 2.345, -12.755], [-5.158, -2.465, -12.657], [-6.273, -5.072, -12.66], [-3.516, 5.018, -12.499], [-5.91, 0.179, -12.457], [-2.801, 0.062, -12.332], [-1.612, 2.512, -12.322], [-4.693, 2.688, -10.634], [-7.841, 2.729, -10.614], [-4.767, -2.694, -10.598], [-3.17, 5.434, -10.574], [-6.301, 0.041, -10.499], [-3.112, -0.028, -10.411], [-1.592, 2.737, -10.401], [-4.757, 4.515, -9.91], [-6.265, 1.852, -9.877], [-1.588, 4.577, -9.861], [-1.528, -0.944, -9.853], [-6.285, -3.632, -9.834], [-4.723, -0.905, -9.832], [-3.175, 1.808, -9.79], [-4.728, 4.537, -7.948], [-6.287, 1.828, -7.924], [-1.554, -0.919, -7.907], [-1.574, 4.548, -7.911], [-6.288, -3.641, -7.903], [-4.721, -0.913, -7.896], [-3.153, 1.816, -7.868], [-6.294, 0.008, -7.316], [-3.15, 5.44, -7.318], [-1.572, 2.73, -7.31], [-3.139, -0.01, -7.308], [-4.717, -2.728, -7.31], [-7.857, 2.718, -7.304], [-4.725, 2.731, -7.304], [-4.718, -2.725, -5.435], [-6.292, 0.005, -5.437], [-3.144, -0.003, -5.431], [-4.722, 2.729, -5.43], [-0.0, -0.001, -5.43], [-1.57, 2.727, -5.433], [-3.152, 5.444, -5.439], [-6.291, -3.632, -4.751], [-1.574, 4.543, -4.754], [-4.72, -0.907, -4.754], [-6.291, 1.817, -4.749], [-1.573, -0.911, -4.752], [-3.145, 1.817, -4.755], [-4.72, 4.542, -4.748], [-6.291, -3.632, -2.798], [-1.573, 4.54, -2.798], [-4.718, -0.908, -2.798], [-6.291, 1.816, -2.798], [-1.573, -0.908, -2.798], [-3.145, 1.816, -2.798], [-4.718, 4.54, -2.798], [-4.718, -2.724, -2.226], [-6.291, 0.0, -2.226], [-3.145, 0.0, -2.226], [-4.718, 2.724, -2.226], [0.0, 0.0, -2.226], [-1.573, 2.724, -2.226], [-3.145, 5.448, -2.226], [-4.718, -2.724, -0.334], [-6.291, 0.0, -0.334], [-3.145, 0.0, -0.334], [-4.718, 2.724, -0.334], [0.0, 0.0, -0.334], [-1.573, 2.724, -0.334], [-3.145, 5.448, -0.334], [-6.291, -3.632, 0.334], [-1.573, 4.54, 0.334], [-4.718, -0.908, 0.334], [-6.291, 1.816, 0.334], [-1.573, -0.908, 0.334], [-3.145, 1.816, 0.334], [-4.718, 4.54, 0.334], [-6.291, -3.632, 2.3], [-1.573, 4.54, 2.3], [-4.718, -0.908, 2.3], [-6.291, 1.816, 2.3], [-1.573, -0.908, 2.3], [-3.145, 1.816, 2.3], [-4.718, 4.54, 2.3], [-4.718, -2.724, 2.872], [-6.291, 0.0, 2.872], [-3.145, 0.0, 2.872], [-4.718, 2.724, 2.872], [0.0, 0.0, 2.872], [-1.573, 2.724, 2.872], [-3.145, 5.448, 2.872], [-4.724, -2.733, 4.77], [-6.308, 0.006, 4.772], [-3.148, 0.001, 4.838], [-4.724, 2.736, 4.772], [0.009, 0.003, 4.772], [-1.561, 2.735, 4.771], [-3.145, 5.432, 4.77], [-6.294, -3.635, 5.438], [-1.576, 4.541, 5.452], [-4.766, -0.93, 5.386], [-6.284, 1.817, 5.432], [-1.533, -0.937, 5.383], [-3.141, 1.868, 5.384], [-4.724, 4.55, 5.439], [-3.146, -0.001, 7.504], [-4.721, 4.546, 7.407], [-1.576, 4.54, 7.423], [-6.29, -3.631, 7.404], [-6.287, 1.815, 7.398], [-4.734, -0.912, 7.401], [-1.566, -0.922, 7.395], [-3.137, 1.83, 7.4], [0.002, 0.002, 7.958], [-4.721, 2.731, 7.961], [-6.302, 0.009, 7.996], [-4.72, -2.727, 7.987], [-3.152, 5.436, 8.01], [-1.555, 2.729, 8.006], [-0.012, -0.019, 9.841], [-4.704, 2.728, 9.85], [-6.286, 0.026, 9.884], [-3.181, 5.454, 9.901], [-1.551, 2.703, 9.9], [-4.731, -2.709, 9.881], [-3.135, 1.908, 10.581], [-6.28, 1.851, 10.539], [-1.507, -0.947, 10.607], [-4.816, -0.937, 10.633], [-6.267, -3.682, 10.6], [-4.757, 4.53, 10.611], [-1.579, 4.545, 10.723], [-3.153, 0.012, 10.795], [-3.131, -0.004, 13.035], [-0.982, 1.845, 13.051], [-5.767, 0.955, 13.052], [-3.627, 2.757, 13.067], [-4.194, 5.428, 13.061], [-5.285, -1.762, 13.085], [-2.077, 7.211, 13.074], [-6.266, 3.653, 13.279], [-1.563, 4.544, 13.419], [-3.364, 1.381, 15.347], [-2.889, -1.374, 15.378], [-6.015, 2.231, 15.417], [-4.936, -3.104, 15.436], [-0.76, 0.462, 15.417], [-3.909, 4.093, 15.42], [-5.491, -0.442, 15.454], [-1.818, 5.981, 15.49], [-1.297, 3.106, 15.498], [-2.597, 3.61, 17.713], [-4.156, -0.927, 17.709], [-7.304, 2.714, 17.7], [-3.133, 6.368, 17.732], [-4.693, 1.819, 17.703], [-6.266, -2.718, 17.741], [-5.228, 4.575, 17.708], [-6.81, 0.03, 17.72], [-2.091, 0.935, 17.699], [-4.202, 5.466, 19.998], [-5.772, 0.928, 19.987], [-1.06, 1.825, 19.992], [-6.27, 3.64, 19.992], [-1.556, 4.547, 19.992], [-3.123, 0.006, 19.998], [-3.627, 2.714, 19.993], [-5.19, -1.811, 19.995], [-2.047, 7.27, 19.995], [-6.035, 2.265, 22.274], [-1.315, 3.173, 22.267], [-2.886, -1.369, 22.296], [-1.799, 5.926, 22.271], [-3.359, 1.378, 22.274], [-4.936, -3.148, 22.267], [-3.92, 4.093, 22.262], [-5.477, -0.444, 22.262], [-0.763, 0.466, 22.28], [-2.632, 3.576, 24.516], [-4.19, -0.947, 24.609], [-7.32, 2.685, 24.568], [-3.117, 6.345, 24.566], [-4.696, 1.812, 24.53], [-6.274, -2.712, 24.521], [-5.232, 4.586, 24.552], [-6.766, 0.025, 24.518], [-2.072, 0.924, 24.577]]}, "structure_relaxed_in_r2scan": {"lattice_angstrom": [[-1.573, 8.172, 0.0], [-6.291, -5.448, 0.0], [3.216, -1.713, 41.811]], "species": ["Ta", "Ta", "Ge", "Ta", "Ge", "Ge", "Ge", "Ge", "Ge", "N", "Ta", "Ta", "Ta", "Ge", "Ge", "Ge", "Ge", "N", "N", "N", "N", "N", "N", "N", "Ga", "Ga", "Ga", "Ga", "Ga", "Ga", "Ga", "N", "N", "N", "N", "N", "N", "N", "Al", "Al", "Al", "Al", "Al", "Al", "Al", "N", "N", "N", "N", "N", "N", "N", "Ga", "Ga", "Ga", "Ga", "Ga", "Ga", "Ga", "N", "N", "N", "N", "N", "N", "N", "Al", "Al", "Al", "Al", "Al", "Al", "Al", "N", "N", "N", "N", "N", "N", "N", "Ga", "Ga", "Ga", "Ga", "Ga", "Ga", "Ga", "N", "N", "N", "N", "N", "N", "N", "Al", "Al", "Al", "Al", "Al", "Al", "Al", "N", "N", "N", "N", "N", "N", "N", "Ga", "Ga", "Ga", "Ga", "Ga", "Ga", "Ga", "Al", "N", "N", "N", "N", "N", "N", "N", "Al", "Al", "Al", "Al", "Al", "Al", "N", "N", "N", "N", "N", "N", "Ga", "Ga", "Ga", "Ga", "Ga", "Ga", "Ga", "N", "Ta", "Ge", "Ge", "Ge", "Ge", "Ge", "Ge", "Ta", "Ta", "Ge", "Ge", "Ge", "Ge", "Ta", "Ta", "Ta", "Ge", "Ge", "Ge", "Ge", "Ge", "Ta", "Ta", "Ta", "Ge", "Ge", "Ge", "Ge", "Ge", "Ge", "Ta", "Ta", "Ta", "Ge", "Ge", "Ge", "Ge", "Ge", "Ge", "Ge", "Ge", "Ge", "Ta", "Ta", "Ta", "Ge", "Ge", "Ge", "Ta", "Ta", "Ta", "Ge", "Ge", "Ge"], "cartesian_positions_angstrom": [[-3.277, -1.892, -15.076], [-1.6, 2.6, -15.025], [-4.159, 3.674, -14.982], [-6.306, 1.731, -14.823], [-1.21, -0.153, -14.847], [-5.867, -1.02, -14.91], [-5.288, -3.839, -14.906], [-3.688, 0.824, -14.896], [-2.082, 5.403, -14.502], [-3.231, -1.808, -12.888], [-4.269, 2.353, -12.808], [-5.176, -2.452, -12.748], [-6.272, -5.076, -12.628], [-3.522, 5.003, -12.466], [-5.884, 0.159, -12.418], [-2.865, 0.028, -12.318], [-1.604, 2.48, -12.341], [-4.702, 2.694, -10.612], [-7.845, 2.721, -10.589], [-4.762, -2.694, -10.586], [-3.164, 5.434, -10.545], [-6.287, 0.048, -10.472], [-3.112, -0.023, -10.385], [-1.595, 2.739, -10.407], [-4.767, 4.516, -9.917], [-6.26, 1.852, -9.864], [-1.579, 4.573, -9.871], [-1.529, -0.939, -9.847], [-6.28, -3.621, -9.855], [-4.718, -0.922, -9.832], [-3.182, 1.822, -9.799], [-4.729, 4.537, -7.93], [-6.288, 1.833, -7.898], [-1.554, -0.917, -7.89], [-1.572, 4.549, -7.903], [-6.291, -3.64, -7.894], [-4.723, -0.914, -7.879], [-3.155, 1.819, -7.859], [-6.294, 0.009, -7.318], [-3.15, 5.44, -7.324], [-1.57, 2.73, -7.317], [-3.141, -0.007, -7.314], [-4.719, -2.73, -7.314], [-7.859, 2.723, -7.303], [-4.724, 2.734, -7.303], [-4.718, -2.726, -5.425], [-6.292, 0.004, -5.427], [-3.143, -0.003, -5.424], [-4.72, 2.728, -5.418], [-0.0, -0.0, -5.418], [-1.57, 2.726, -5.427], [-3.15, 5.443, -5.432], [-6.291, -3.631, -4.754], [-1.574, 4.542, -4.758], [-4.719, -0.908, -4.759], [-6.291, 1.817, -4.752], [-1.573, -0.912, -4.756], [-3.144, 1.816, -4.759], [-4.719, 4.542, -4.751], [-6.291, -3.632, -2.798], [-1.573, 4.54, -2.798], [-4.718, -0.908, -2.798], [-6.291, 1.816, -2.798], [-1.573, -0.908, -2.798], [-3.145, 1.816, -2.798], [-4.718, 4.54, -2.798], [-4.718, -2.724, -2.226], [-6.291, 0.0, -2.226], [-3.145, 0.0, -2.226], [-4.718, 2.724, -2.226], [0.0, 0.0, -2.226], [-1.573, 2.724, -2.226], [-3.145, 5.448, -2.226], [-4.718, -2.724, -0.334], [-6.291, 0.0, -0.334], [-3.145, 0.0, -0.334], [-4.718, 2.724, -0.334], [0.0, 0.0, -0.334], [-1.573, 2.724, -0.334], [-3.145, 5.448, -0.334], [-6.291, -3.632, 0.334], [-1.573, 4.54, 0.334], [-4.718, -0.908, 0.334], [-6.291, 1.816, 0.334], [-1.573, -0.908, 0.334], [-3.145, 1.816, 0.334], [-4.718, 4.54, 0.334], [-6.291, -3.632, 2.3], [-1.573, 4.54, 2.3], [-4.718, -0.908, 2.3], [-6.291, 1.816, 2.3], [-1.573, -0.908, 2.3], [-3.145, 1.816, 2.3], [-4.718, 4.54, 2.3], [-4.718, -2.724, 2.872], [-6.291, 0.0, 2.872], [-3.145, 0.0, 2.872], [-4.718, 2.724, 2.872], [0.0, 0.0, 2.872], [-1.573, 2.724, 2.872], [-3.145, 5.448, 2.872], [-4.713, -2.729, 4.763], [-6.288, -0.011, 4.764], [-3.141, -0.008, 4.764], [-4.709, 2.717, 4.765], [0.002, -0.006, 4.765], [-1.567, 2.719, 4.762], [-3.14, 5.442, 4.762], [-6.286, -3.635, 5.428], [-1.572, 4.532, 5.436], [-4.713, -0.914, 5.43], [-6.285, 1.807, 5.419], [-1.57, -0.919, 5.431], [-3.134, 1.807, 5.43], [-4.712, 4.536, 5.428], [-3.136, -0.019, 7.967], [-4.707, 4.53, 7.386], [-1.57, 4.524, 7.395], [-6.278, -3.641, 7.387], [-6.279, 1.8, 7.374], [-4.707, -0.921, 7.394], [-1.567, -0.928, 7.397], [-3.123, 1.796, 7.394], [0.013, -0.014, 7.935], [-4.701, 2.71, 7.933], [-6.289, -0.017, 7.967], [-4.706, -2.739, 7.968], [-3.138, 5.426, 7.998], [-1.553, 2.714, 7.991], [0.025, -0.032, 9.822], [-4.682, 2.709, 9.813], [-6.288, -0.009, 9.845], [-3.157, 5.423, 9.894], [-1.535, 2.695, 9.884], [-4.713, -2.736, 9.865], [-3.122, 1.808, 10.524], [-6.247, 1.817, 10.471], [-1.531, -0.931, 10.522], [-4.741, -0.918, 10.558], [-6.258, -3.688, 10.562], [-4.737, 4.5, 10.592], [-1.56, 4.522, 10.707], [-3.13, -0.029, 9.896], [-3.183, 0.039, 13.157], [-1.003, 1.839, 13.034], [-5.79, 1.017, 12.939], [-3.591, 2.849, 12.885], [-4.196, 5.453, 13.071], [-5.305, -1.693, 12.993], [-2.164, 7.21, 13.03], [-6.227, 3.683, 13.255], [-1.58, 4.578, 13.431], [-3.391, 1.45, 15.331], [-2.9, -1.37, 15.387], [-6.052, 2.265, 15.391], [-4.981, -3.076, 15.408], [-0.788, 0.48, 15.445], [-3.939, 4.113, 15.455], [-5.516, -0.411, 15.419], [-1.831, 5.996, 15.506], [-1.325, 3.132, 15.484], [-2.618, 3.648, 17.723], [-4.186, -0.888, 17.698], [-7.331, 2.746, 17.708], [-3.162, 6.396, 17.762], [-4.72, 1.852, 17.737], [-6.287, -2.69, 17.762], [-5.263, 4.6, 17.705], [-6.818, 0.052, 17.721], [-2.126, 0.96, 17.692], [-4.238, 5.494, 20.017], [-5.804, 0.958, 20.0], [-1.093, 1.85, 20.003], [-6.292, 3.669, 20.001], [-1.575, 4.573, 20.002], [-3.149, 0.029, 20.001], [-3.636, 2.746, 20.003], [-5.208, -1.787, 20.006], [-2.064, 7.291, 20.008], [-6.054, 2.289, 22.285], [-1.335, 3.192, 22.28], [-2.914, -1.339, 22.316], [-1.82, 5.951, 22.284], [-3.39, 1.403, 22.283], [-4.958, -3.121, 22.278], [-3.945, 4.114, 22.284], [-5.502, -0.42, 22.275], [-0.783, 0.495, 22.299], [-2.65, 3.605, 24.552], [-4.22, -0.899, 24.69], [-7.352, 2.697, 24.597], [-3.144, 6.369, 24.576], [-4.731, 1.848, 24.542], [-6.283, -2.689, 24.528], [-5.246, 4.625, 24.599], [-6.794, 0.032, 24.564], [-2.093, 0.949, 24.638]]}}, {"contact_face": "(0001)", "contact_strains_percent": [-3.3, -3.3], "area_angstrom2": 60.0, "formula": "Al28Ga35Ge41N63Ta22", "electron_barrier_eV": 1.97, "hole_barrier_eV": 2.22, "interface_energy_J_per_m2": 2.1, "rough_electron_barrier_at_the_opposite_face_eV": 1.49, "k_mesh": [4, 4, 1], "largest_force_eV_per_angstrom": 0.08, "relaxation_settled": true, "thickest_mixed_layer_angstrom": 0.0, "contact_atoms": 63, "contact_atoms_over_3.6_angstrom_from_the_semiconductors": 45, "structure_from_the_learned_potential": {"lattice_angstrom": [[-1.573, -8.172, 0.0], [6.291, -5.448, 0.0], [0.786, -1.291, 39.685]], "species": ["Ta", "Ta", "Ge", "Ta", "Ge", "Ge", "Ge", "Ge", "Ge", "Ge", "Ge", "Ge", "Ge", "Ta", "Ta", "Ta", "Ge", "Ta", "N", "N", "N", "N", "N", "N", "N", "Ga", "Ga", "Ga", "Ga", "Ga", "Ga", "Ga", "N", "N", "N", "N", "N", "N", "N", "Al", "Al", "Al", "Al", "Al", "Al", "Al", "N", "N", "N", "N", "N", "N", "N", "Ga", "Ga", "Ga", "Ga", "Ga", "Ga", "Ga", "N", "N", "N", "N", "N", "N", "N", "Al", "Al", "Al", "Al", "Al", "Al", "Al", "N", "N", "N", "N", "N", "N", "N", "Ga", "Ga", "Ga", "Ga", "Ga", "Ga", "Ga", "N", "N", "N", "N", "N", "N", "N", "Al", "Al", "Al", "Al", "Al", "Al", "Al", "N", "N", "N", "N", "N", "N", "N", "Ga", "Ga", "Ga", "Ga", "Ga", "Ga", "Ga", "N", "N", "N", "N", "N", "N", "N", "Al", "Al", "Al", "Al", "Al", "Al", "Al", "N", "N", "N", "N", "N", "N", "N", "Ga", "Ga", "Ga", "Ga", "Ga", "Ga", "Ga", "Ge", "Ge", "Ge", "Ge", "Ge", "Ge", "Ta", "Ta", "Ta", "Ta", "Ta", "Ta", "Ge", "Ge", "Ge", "Ge", "Ge", "Ge", "Ge", "Ge", "Ge", "Ta", "Ta", "Ta", "Ge", "Ge", "Ge", "Ge", "Ge", "Ge", "Ge", "Ge", "Ge", "Ta", "Ta", "Ta", "Ge", "Ge", "Ge", "Ge", "Ge", "Ge", "Ta", "Ta", "Ta"], "cartesian_positions_angstrom": [[3.121, -7.37, -15.265], [1.561, -2.863, -15.235], [2.583, -10.119, -15.218], [4.714, -11.941, -15.203], [5.269, -9.2, -15.209], [3.714, -4.699, -15.065], [5.725, -6.449, -15.103], [0.512, -8.281, -15.118], [1.131, -5.461, -14.842], [2.833, -8.748, -13.1], [-1.082, -5.085, -13.018], [1.781, -1.531, -12.984], [3.281, -5.714, -12.372], [5.29, -7.882, -12.845], [0.848, -7.063, -12.669], [2.607, -11.339, -12.839], [6.06, -5.325, -12.437], [1.288, -3.961, -12.156], [4.769, -8.138, -10.661], [3.077, -10.922, -10.698], [1.485, -8.063, -10.63], [6.271, -5.425, -10.466], [0.117, -5.438, -10.615], [3.174, -5.482, -10.372], [1.542, -2.852, -10.399], [3.108, -9.042, -10.073], [4.72, -11.74, -9.948], [4.747, -6.396, -9.793], [0.006, -9.099, -9.91], [-0.104, -3.639, -9.755], [1.586, -6.365, -9.742], [3.196, -3.647, -9.775], [3.14, -9.072, -8.022], [4.723, -11.781, -7.962], [0.003, -9.089, -7.938], [4.727, -6.371, -7.862], [-0.029, -3.646, -7.854], [1.57, -6.358, -7.829], [3.161, -3.63, -7.856], [6.303, -5.438, -7.34], [3.16, -10.87, -7.34], [1.577, -8.196, -7.333], [4.684, -8.181, -7.3], [-0.013, -5.461, -7.285], [1.569, -2.72, -7.315], [3.157, -5.45, -7.279], [3.151, -10.886, -5.45], [1.576, -8.184, -5.444], [-0.005, -5.452, -5.414], [4.705, -8.176, -5.425], [3.148, -5.445, -5.407], [1.565, -2.722, -5.433], [0.004, 0.01, -5.449], [3.147, -3.623, -4.758], [-0.002, -9.077, -4.758], [4.712, -11.803, -4.75], [3.14, -9.082, -4.745], [1.574, -6.364, -4.754], [-0.005, -3.632, -4.752], [4.725, -6.353, -4.755], [3.145, -3.632, -2.798], [0.0, -9.08, -2.798], [4.718, -11.804, -2.798], [3.145, -9.08, -2.798], [1.573, -6.356, -2.798], [0.0, -3.632, -2.798], [4.718, -6.356, -2.798], [3.145, -10.896, -2.226], [1.573, -8.172, -2.226], [0.0, -5.448, -2.226], [4.718, -8.172, -2.226], [3.145, -5.448, -2.226], [1.573, -2.724, -2.226], [0.0, 0.0, -2.226], [3.145, -10.896, -0.334], [1.573, -8.172, -0.334], [0.0, -5.448, -0.334], [4.718, -8.172, -0.334], [3.145, -5.448, -0.334], [1.573, -2.724, -0.334], [0.0, 0.0, -0.334], [3.145, -3.632, 0.334], [0.0, -9.08, 0.334], [4.718, -11.804, 0.334], [3.145, -9.08, 0.334], [1.573, -6.356, 0.334], [0.0, -3.632, 0.334], [4.718, -6.356, 0.334], [3.145, -3.632, 2.3], [0.0, -9.08, 2.3], [4.718, -11.804, 2.3], [3.145, -9.08, 2.3], [1.573, -6.356, 2.3], [0.0, -3.632, 2.3], [4.718, -6.356, 2.3], [3.145, -10.896, 2.872], [1.573, -8.172, 2.872], [0.0, -5.448, 2.872], [4.718, -8.172, 2.872], [3.145, -5.448, 2.872], [1.573, -2.724, 2.872], [0.0, 0.0, 2.872], [3.146, -10.892, 4.773], [1.572, -8.172, 4.772], [-0.001, -5.447, 4.769], [4.718, -8.172, 4.77], [3.143, -5.448, 4.772], [1.569, -2.723, 4.771], [0.001, 0.001, 4.77], [3.144, -3.629, 5.418], [-0.0, -9.08, 5.427], [4.72, -11.804, 5.425], [3.146, -9.075, 5.427], [1.568, -6.356, 5.425], [-0.002, -3.633, 5.43], [4.72, -6.356, 5.422], [-0.002, -3.635, 7.4], [4.721, -6.354, 7.391], [4.72, -11.806, 7.396], [3.147, -3.628, 7.39], [0.003, -9.08, 7.404], [1.566, -6.361, 7.402], [3.147, -9.07, 7.408], [3.144, -5.448, 7.928], [3.152, -10.894, 7.935], [1.568, -2.728, 7.957], [1.569, -8.172, 7.957], [4.73, -8.163, 7.97], [4.718, -13.621, 7.958], [-0.006, -5.446, 7.976], [3.131, -5.438, 9.828], [3.156, -10.888, 9.848], [1.573, -2.73, 9.858], [4.724, -8.146, 9.881], [6.29, -5.459, 9.869], [-0.011, -5.46, 9.883], [1.572, -8.177, 9.91], [3.156, -3.631, 10.456], [3.173, -9.074, 10.482], [1.573, -6.342, 10.517], [4.694, -6.317, 10.545], [-0.011, -9.107, 10.545], [4.701, -11.821, 10.553], [0.0, -3.633, 10.672], [4.21, -7.295, 13.005], [2.003, -5.493, 13.01], [0.556, -1.007, 13.011], [2.66, -2.819, 13.014], [-0.58, -6.406, 13.037], [3.693, -9.99, 13.013], [1.556, -8.221, 13.193], [4.728, -4.603, 13.263], [-0.01, -3.676, 13.39], [3.131, -6.403, 15.365], [1.566, -1.885, 15.386], [4.704, -10.94, 15.405], [2.626, -9.175, 15.369], [0.493, -7.281, 15.386], [3.647, -3.637, 15.394], [5.789, -5.549, 15.414], [1.071, -4.655, 15.467], [5.189, -8.165, 15.471], [0.234, -2.311, 17.685], [1.802, -6.859, 17.663], [3.374, -11.391, 17.68], [2.358, -4.142, 17.706], [3.911, -8.676, 17.709], [-0.793, -7.772, 17.701], [-0.254, -5.066, 17.696], [1.326, -9.6, 17.669], [4.468, -5.963, 17.672], [3.637, -10.05, 19.966], [0.49, -0.966, 19.98], [2.075, -5.524, 19.962], [2.634, -2.759, 19.96], [4.213, -7.304, 19.984], [-0.494, -6.414, 19.992], [-0.007, -3.684, 19.962], [1.563, -8.223, 19.959], [4.716, -4.594, 19.968], [1.034, -4.634, 22.216], [2.59, -9.147, 22.226], [5.744, -5.526, 22.267], [5.267, -8.189, 22.243], [0.553, -7.288, 22.292], [3.663, -3.654, 22.214], [4.701, -10.943, 22.238], [1.563, -1.877, 22.255], [3.136, -6.404, 22.274]]}, "structure_relaxed_in_r2scan": {"lattice_angstrom": [[-1.573, -8.172, 0.0], [6.291, -5.448, 0.0], [0.832, -1.253, 39.788]], "species": ["Ta", "Ta", "Ge", "Ta", "Ge", "Ge", "Ge", "Ge", "Ge", "Ge", "Ge", "Ge", "Ge", "Ta", "Ta", "Ta", "Ge", "Ta", "N", "N", "N", "N", "N", "N", "N", "Ga", "Ga", "Ga", "Ga", "Ga", "Ga", "Ga", "N", "N", "N", "N", "N", "N", "N", "Al", "Al", "Al", "Al", "Al", "Al", "Al", "N", "N", "N", "N", "N", "N", "N", "Ga", "Ga", "Ga", "Ga", "Ga", "Ga", "Ga", "N", "N", "N", "N", "N", "N", "N", "Al", "Al", "Al", "Al", "Al", "Al", "Al", "N", "N", "N", "N", "N", "N", "N", "Ga", "Ga", "Ga", "Ga", "Ga", "Ga", "Ga", "N", "N", "N", "N", "N", "N", "N", "Al", "Al", "Al", "Al", "Al", "Al", "Al", "N", "N", "N", "N", "N", "N", "N", "Ga", "Ga", "Ga", "Ga", "Ga", "Ga", "Ga", "N", "N", "N", "N", "N", "N", "N", "Al", "Al", "Al", "Al", "Al", "Al", "Al", "N", "N", "N", "N", "N", "N", "N", "Ga", "Ga", "Ga", "Ga", "Ga", "Ga", "Ga", "Ge", "Ge", "Ge", "Ge", "Ge", "Ge", "Ta", "Ta", "Ta", "Ta", "Ta", "Ta", "Ge", "Ge", "Ge", "Ge", "Ge", "Ge", "Ge", "Ge", "Ge", "Ta", "Ta", "Ta", "Ge", "Ge", "Ge", "Ge", "Ge", "Ge", "Ge", "Ge", "Ge", "Ta", "Ta", "Ta", "Ge", "Ge", "Ge", "Ge", "Ge", "Ge", "Ta", "Ta", "Ta"], "cartesian_positions_angstrom": [[3.168, -7.449, -15.348], [1.604, -2.945, -15.3], [2.621, -10.195, -15.255], [4.745, -12.013, -15.298], [5.334, -9.283, -15.21], [3.758, -4.772, -15.057], [5.757, -6.515, -15.101], [0.527, -8.398, -15.143], [1.186, -5.54, -14.874], [2.934, -8.825, -13.187], [-1.046, -5.231, -13.049], [1.804, -1.722, -12.984], [3.331, -5.776, -12.366], [5.318, -7.92, -12.855], [0.931, -7.221, -12.75], [2.645, -11.4, -12.867], [6.15, -5.326, -12.414], [1.269, -4.163, -12.117], [4.767, -8.132, -10.646], [3.089, -10.926, -10.669], [1.483, -8.071, -10.662], [6.282, -5.427, -10.436], [0.1, -5.37, -10.52], [3.164, -5.474, -10.362], [1.533, -2.859, -10.401], [3.111, -9.043, -10.087], [4.727, -11.729, -9.935], [4.742, -6.387, -9.796], [0.014, -9.113, -9.922], [-0.105, -3.605, -9.721], [1.572, -6.37, -9.762], [3.193, -3.631, -9.788], [3.14, -9.068, -8.009], [4.723, -11.78, -7.94], [0.007, -9.087, -7.934], [4.724, -6.366, -7.853], [-0.03, -3.628, -7.809], [1.569, -6.359, -7.833], [3.158, -3.627, -7.847], [6.304, -5.436, -7.344], [3.158, -10.869, -7.342], [1.578, -8.192, -7.336], [4.68, -8.174, -7.293], [-0.011, -5.455, -7.288], [1.573, -2.715, -7.31], [3.153, -5.446, -7.289], [3.152, -10.885, -5.441], [1.576, -8.182, -5.438], [-0.002, -5.452, -5.407], [4.702, -8.172, -5.41], [3.147, -5.444, -5.407], [1.569, -2.719, -5.42], [0.006, 0.008, -5.442], [3.149, -3.623, -4.762], [-0.001, -9.075, -4.76], [4.714, -11.803, -4.756], [3.139, -9.082, -4.748], [1.575, -6.364, -4.759], [-0.004, -3.63, -4.758], [4.724, -6.351, -4.759], [3.145, -3.632, -2.798], [0.0, -9.08, -2.798], [4.718, -11.804, -2.798], [3.145, -9.08, -2.798], [1.573, -6.356, -2.798], [0.0, -3.632, -2.798], [4.718, -6.356, -2.798], [3.145, -10.896, -2.226], [1.573, -8.172, -2.226], [0.0, -5.448, -2.226], [4.718, -8.172, -2.226], [3.145, -5.448, -2.226], [1.573, -2.724, -2.226], [0.0, 0.0, -2.226], [3.145, -10.896, -0.334], [1.573, -8.172, -0.334], [0.0, -5.448, -0.334], [4.718, -8.172, -0.334], [3.145, -5.448, -0.334], [1.573, -2.724, -0.334], [0.0, 0.0, -0.334], [3.145, -3.632, 0.334], [0.0, -9.08, 0.334], [4.718, -11.804, 0.334], [3.145, -9.08, 0.334], [1.573, -6.356, 0.334], [0.0, -3.632, 0.334], [4.718, -6.356, 0.334], [3.145, -3.632, 2.3], [0.0, -9.08, 2.3], [4.718, -11.804, 2.3], [3.145, -9.08, 2.3], [1.573, -6.356, 2.3], [0.0, -3.632, 2.3], [4.718, -6.356, 2.3], [3.145, -10.896, 2.872], [1.573, -8.172, 2.872], [0.0, -5.448, 2.872], [4.718, -8.172, 2.872], [3.145, -5.448, 2.872], [1.573, -2.724, 2.872], [0.0, 0.0, 2.872], [3.135, -10.887, 4.765], [1.558, -8.166, 4.765], [-0.013, -5.444, 4.763], [4.706, -8.166, 4.762], [3.133, -5.445, 4.766], [1.556, -2.718, 4.765], [-0.014, 0.007, 4.764], [3.131, -3.624, 5.418], [-0.016, -9.072, 5.427], [4.707, -11.798, 5.43], [3.132, -9.068, 5.428], [1.555, -6.35, 5.43], [-0.019, -3.63, 5.431], [4.707, -6.352, 5.43], [-0.038, -3.627, 7.388], [4.695, -6.344, 7.392], [4.691, -11.791, 7.393], [3.117, -3.614, 7.375], [-0.032, -9.064, 7.39], [1.541, -6.344, 7.396], [3.116, -9.055, 7.39], [3.119, -5.43, 7.939], [3.119, -10.872, 7.941], [1.529, -2.716, 7.948], [1.539, -8.159, 7.963], [4.693, -8.158, 7.992], [4.686, -13.603, 7.973], [-0.034, -5.434, 7.994], [3.104, -5.402, 9.828], [3.115, -10.852, 9.826], [1.513, -2.714, 9.821], [4.673, -8.139, 9.882], [6.246, -5.431, 9.88], [-0.048, -5.449, 9.892], [1.513, -8.153, 9.884], [3.11, -3.574, 10.444], [3.105, -9.048, 10.565], [1.554, -6.322, 10.526], [4.65, -6.31, 10.571], [-0.056, -9.102, 10.539], [4.655, -11.783, 10.576], [-0.043, -3.617, 10.702], [4.326, -7.32, 12.979], [2.063, -5.547, 12.978], [0.658, -1.112, 13.01], [2.797, -2.833, 12.926], [-0.444, -6.477, 13.127], [3.897, -10.131, 12.903], [1.692, -8.272, 13.163], [4.885, -4.651, 13.285], [0.066, -3.737, 13.431], [3.238, -6.458, 15.393], [1.678, -1.963, 15.405], [4.809, -11.0, 15.474], [2.749, -9.239, 15.346], [0.616, -7.346, 15.403], [3.746, -3.701, 15.387], [5.897, -5.607, 15.439], [1.172, -4.704, 15.499], [5.295, -8.222, 15.501], [0.34, -2.349, 17.718], [1.905, -6.899, 17.701], [3.467, -11.434, 17.714], [2.456, -4.179, 17.757], [4.006, -8.723, 17.758], [-0.691, -7.814, 17.755], [-0.154, -5.119, 17.732], [1.426, -9.634, 17.682], [4.56, -6.009, 17.705], [3.72, -10.098, 20.013], [0.577, -1.007, 20.02], [2.159, -5.562, 20.024], [2.73, -2.8, 20.002], [4.306, -7.348, 20.022], [-0.401, -6.45, 20.034], [0.084, -3.728, 19.987], [1.654, -8.265, 19.986], [4.808, -4.639, 19.99], [1.118, -4.68, 22.271], [2.66, -9.199, 22.274], [5.83, -5.58, 22.299], [5.352, -8.223, 22.276], [0.658, -7.326, 22.329], [3.757, -3.696, 22.255], [4.8, -10.981, 22.305], [1.654, -1.922, 22.297], [3.227, -6.458, 22.323]]}}], "notes_on_the_results": {"notes": ["the search could add or remove atoms at the chemical potentials given, as if from a reservoir, and the interface energy includes what that gained; had the two crystals been their only source, with pure elements left over or the alloy's proportions shifted, the same cells would give 2.12 J/m², or less if those elements reacted in turn"]}, "run_times": ["structure search with the learned potential PET-MAD, 2 runs (189 to 197 atoms): 878 to 1,050 s each on 16 vCPUs (AMD EPYC).", "r²SCAN relaxation in our DFT code, 2 runs (189 to 197 atoms): 471 to 496 s each on 16 vCPUs (AMD EPYC).", "r²SCAN single point in our DFT code (197 atoms): 2,160 s on 16 vCPUs (AMD EPYC).", "r²SCAN single point in our DFT code (189 atoms): 305 s on 16 vCPUs (AMD EPYC)."]}